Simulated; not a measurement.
{"formula": "CsZn2PuBr8", "space_group": "R-3", "property": "relaxed structure and formation energy", "method": {"name": "r²SCAN+U (U = 1 eV on Pu)", "program": "dft", "known_error": "On 18 oxides and halides of Np and Pu in our tests, each left out of the fit of its elements' energies, it missed measured formation enthalpies by 0.04 eV per atom on average, but, partly against estimated enthalpies, it put some halides 0.05 to 0.27 too low."}, "notes": ["A learned potential took the relaxation's first steps, and DFT finished it. No distortion of lower symmetry was looked for, except any that an order of spins or orbitals brings, so the crystal may be unstable against one.", "The values with spin–orbit coupling rest on a further run, with no atom moved and the spins started along c. All the others leave it out.", "The hull is built from a list of measured and predicted phases of these elements, in the same method. Most of those were relaxed by a learned potential and then loosely by DFT, which in a few left the potential's cell as it was.", "The energies of the metals with a U, and of O₂, F₂ and Cl₂, each have a shift that is fitted to measured formation enthalpies.", "The density takes Pu's mass number as 244.", "A label such as Br1 counts that element's sites, in the structure's order.", "The formation energy is relative to bcc Cs, hcp Zn, Pu's fitted energy and solid Br₂.", "Our list of phases has no other structure of this formula, so none was compared.", "The moments on plutonium are the spins alone, without the orbital moment, which opposes the spin and is usually as large or larger. The real moments on plutonium, and their order, may be quite different, or they may vanish. With five 5f electrons plutonium's real moment is about 1 μB at most, and with six it is zero, so a larger spin here doesn't mean a larger real moment.", "Plutonium has no stable isotope, so this crystal is radioactive.", "The formation energy isn't corrected for spin–orbit coupling.", "In our tests on NpO₂ and PuO₂, the gap in r²SCAN+U was 0.9 to 1.4 eV too narrow (against the measured gaps in McCleskey et al., J. Appl. Phys. 113, 013515, 2013).", "With spin–orbit coupling a gap in r²SCAN+U is usually too narrow, so it needn't be nearer the real one than the gap without.", "r²SCAN+U can choose the wrong magnetic order, or give one to a crystal that really has none."], "caution": "Some of these results are doubtful; see the notes after them.", "structure": {"cell": {"a": 6.867, "c": 30.2}, "sites": [["Cs", "3a", 0, 0, 0], ["Zn", "6c", 0, 0, 0.2519], ["Pu", "3b", 0, 0, 0.5], ["Br", "6c", 0, 0, 0.3288], ["Br", "18f", -0.0056, 0.3219, 0.1105]], "relaxed_in": "r²SCAN+U (U = 1 eV on Pu)", "before_relaxation": {"source": "a calculated one from the Alexandria database", "space_group": "R-3", "cell": {"a": 6.916, "c": 32.442}, "sites": [["Cs", "3a", 0, 0, 0], ["Zn", "6c", 0, 0, 0.2467], ["Pu", "3b", 0, 0, 0.5], ["Br", "6c", 0, 0, 0.3193], ["Br", "18f", 0.0009, 0.3293, 0.1131]]}}, "values": {"formation_energy_eV_per_atom": -1.521, "energy_above_hull_meV_per_atom": 36, "band_gap_eV": 1.94, "gap_is_direct": false, "least_direct_gap_eV": 1.95, "density_g_per_cm3": 4.63, "volume_Å3_per_atom": 34.26, "magnetic_order": "ferromagnetic", "kind_of_order_is_decided_in_this_method": false, "net_moment_μB_per_formula_unit": 5.0, "band_gap_with_spin_orbit_eV": 1.81, "dimensions_of_bonding": 3, "is_polar": false, "nearest_neighbours_Å": {"Zn–Br": 2.32, "Pu–Br": 2.9, "Cs–Br": 3.97}, "neighbours": {"Cs": "12 Br (6 at 3.97 and 6 at 4.01 Å) [CsBr₁₂ cuboctahedron]", "Zn": "4 Br (1 at 2.32 and 3 at 2.45 Å) [ZnBr₄ tetrahedron]", "Pu": "6 Br at 2.90 Å [PuBr₆ octahedron]", "Br1": "1 Zn at 2.32 Å and 3 Cs at 3.97 Å", "Br2": "1 Zn at 2.45 Å, 1 Pu at 2.90 Å and 1 Cs at 4.01 Å"}, "lowest_mixture_of_other_formulas": [{"formula": "CsPu2Br7", "space_group": "Pnma", "share_of_atoms": 0.417, "formation_energy_eV_per_atom": -2.049, "structure_is_by_analogy": true}, {"formula": "ZnBr2", "space_group": "I4_1/acd", "share_of_atoms": 0.375, "formation_energy_eV_per_atom": -1.044, "structure_is_from": "the Materials Project"}, {"formula": "CsZnBr3", "space_group": "C2/m", "share_of_atoms": 0.208, "formation_energy_eV_per_atom": -1.496, "structure_is_from": "OQMD"}], "energy_above_that_mixture_meV_per_atom": 36}, "notes_on_the_results": {"notes": ["The lowest orders that were compared lie within 1 meV per magnetic atom of each other, so in this method the crystal would order only below about 10 K, if at all, unless other pairs of spins couple more strongly.", "Through its 4 Br, Zn shares corners with 3 Pu. Through its 6 Br, Pu shares corners with 6 Zn. That count leaves out Cs.", "The magnetic order is undecided, since the lowest states are too close to rank with confidence.", "An order of the f orbitals strains the crystal by up to 0.4%, which is averaged out in the structure that is given. Before that averaging, Pu has 6 Br (4 at 2.89 and 2 at 2.91 Å).", "Occupations of the f shells' natural orbitals, out of 1 for each spin, with U = 1 eV on Pu: Pu, majority 1.00, 0.99 × 4, 0.07 × 2 and minority 0.04 × 2, 0.03, 0.01 × 3, 0.00. These 5f orbitals are found without spin–orbit coupling, which would mix them, so the real states are combinations of them.", "The electrons with a U may settle in several states, and this is the lowest that a search found in this cell. The orbitals with a U have less symmetry than the starting structure, and the atoms were free to follow.", "The band gap is indirect, from Γ to the zone-boundary point k = (0.5, 0, 0.5). Both edges of the gap belong to the majority spin. The least direct gap within one spin lies at the zone-boundary point k = (0, 0.5, 1). Here k is in the reciprocal axes of the conventional cell."]}, "run_times": {"relaxation_and_ground_state": ["The learned potential PET-OMat, first guess at the structure, which DFT may not use (12 atoms): 15 s on 4 vCPUs (AMD EPYC).", "r²SCAN+U single point, 17 runs (12 atoms, spin-polarised): from 21 s (18 k-points, light settings) to 11 min (25 k-points) on 4 vCPUs (Intel Xeon), summing to 34 min.", "r²SCAN+U single point, 12 runs (spin-polarised): from 11 s (24 atoms, 9 k-points, light settings) to 2.2 min (12 atoms, 32 k-points) on 16 vCPUs (Intel Xeon), summing to 8.5 min.", "r²SCAN+U search for the lowest filling of the orbitals, 3 runs (12 atoms, spin-polarised, light settings): from 28 s (12 k-points) to 7.2 min (16 k-points) on 4 vCPUs (Intel Xeon), summing to 9.2 min.", "r²SCAN+U relaxation, 8 runs (spin-polarised): from 98 s (12 atoms, 32 k-points, 4 steps) to 19 min (24 atoms, 16 k-points, 16 steps) on 16 vCPUs (Intel Xeon), summing to 49 min.", "r²SCAN+U single point with band energies, 3 runs (12 atoms, spin-polarised): from 48 s (18 k-points, bands at 17 k-points) to 2.6 min (120 k-points, bands at 114 k-points) on 16 vCPUs (Intel Xeon), summing to 4.9 min.", "r²SCAN+U+SOC single point with band energies, 2 runs (12 atoms, 18 k-points): 2.5 min (bands at 17 k-points) and 12 min (with a search for the band edges over many further k-points) on 16 vCPUs (Intel Xeon).", "Together these used 24 vCPU-hours."]}}